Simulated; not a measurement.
{"formula": "LiErW2O8", "space_group": "P2/c", "property": "relaxed structure and formation energy", "method": {"name": "r²SCAN", "program": "our DFT code", "known_error": "On compounds of trivalent lanthanides with 4f in the core in our tests, it missed measured volumes by 1.5% and five formation enthalpies by 0.1 eV per atom on average. Its competing phases and elements may have used one too. Put on one zero, their energies agreed within 0.13 meV per atom in nine of ten, but about one magnetic run in fifty ended in another state."}, "notes": ["A learned potential took the relaxation's first steps, and DFT finished it. No distortion of lower symmetry was looked for, except any that an order of spins or orbitals brings, so the crystal may be unstable against one.", "The values with spin–orbit coupling rest on a further run, with no atom moved. All the others leave it out. In our tests on six compounds, our DFT code and VASP differed by 0.01 eV per atom on average in the coupling's effect on the formation energy.", "The hull is built from a list of measured and predicted phases of these elements, in the same method. Most of those were relaxed by a learned potential and then loosely by DFT, which in a few left the potential's cell as it was.", "A label such as O1 counts that element's sites, in the structure's order.", "The formation energy is relative to bcc Li, hcp Er (taken without spin, though weak 5d moments would lower that metal by about 20 meV per atom in r²SCAN with 4f frozen), bcc W and O₂ molecules.", "Er is calculated as trivalent, with its 4f electrons held in the core, so their moment and levels are left out. Its PAW file is pslibrary's, regenerated with an added f projector that was set by agreement with VASP.", "Holding 4f in the core leaves false steps in formation energy from one lanthanide to the next. In our tests against measurement, and relative to La₂O₃, the sesquioxides in plain r²SCAN are bound too weakly by 0.4 eV for each Pr, 0.25 for Nd and 0.1 for Sm, and too strongly by up to 0.1 for Tb to Er and 0.2 for Tm. Gd's and Lu's, with 4f in the valence, are 0.15 and 0.2 too weak on that scale. The steps are smaller in alloys. The energy above the hull mostly cancels these steps. A frozen 4f shell overstates the lanthanides' contraction. In our r²SCAN tests against measured cells, insulators' volumes were typically 2% too large with Pr or Nd and 1 to 2% too small with Dy to Tm, against 0.5% too large with Y, La or Lu.", "The gap in r²SCAN is usually too narrow, but the 4f levels that are left out, above all Pr's and Tb's, can really lie inside a wide gap, and make the real one narrower still.", "Its values with spin–orbit coupling are our DFT code's without it, plus the changes that VASP finds in r²SCAN, since our DFT code can't add it with our PAW files that hold 4f electrons in the core."], "structure": {"cell": {"a": 4.97, "b": 5.845, "c": 10.838, "beta": 114.23}, "sites": [["Li", "2e", 0, 0.2657, 0.25], ["Er", "2f", 0.5, 0.6892, 0.25], ["W", "4g", 0.2657, 0.181, 0.0169], ["O", "4g", 0.1513, 0.1079, 0.5964], ["O", "4g", 0.2275, 0.3739, 0.1354], ["O", "4g", 0.2848, 0.3675, 0.89], ["O", "4g", 0.35, 0.089, 0.3869]], "relaxed_in": "r²SCAN", "before_relaxation": {"source": "a calculated one from the Materials Project", "space_group": "P2/c", "cell": {"a": 5.088, "b": 5.889, "c": 10.957, "beta": 113.53}, "sites": [["Li", "2e", 0, 0.2471, 0.25], ["Er", "2f", 0.5, 0.6852, 0.25], ["W", "4g", 0.2644, 0.1768, 0.0139], ["O", "4g", 0.1498, 0.11, 0.5976], ["O", "4g", 0.2296, 0.3726, 0.136], ["O", "4g", 0.289, 0.3724, 0.8901], ["O", "4g", 0.35, 0.0848, 0.3877]]}}, "values": {"formation_energy_eV_per_atom": -2.766, "energy_above_hull_meV_per_atom": 0, "band_gap_eV": 4.03, "gap_is_direct": false, "least_direct_gap_eV": 4.18, "density_g_per_cm3": 7.75, "volume_Å3_per_atom": 11.96, "magnetic_order_without_4f_moments": "none", "formation_energy_with_spin_orbit_eV_per_atom": -2.743, "band_gap_with_spin_orbit_eV": 3.99, "least_direct_gap_with_spin_orbit_eV": 4.13, "dimensions_of_bonding": 3, "is_polar": false, "nearest_neighbours_Å": {"W–O": 1.78, "Li–O": 2.04, "Er–O": 2.19}, "neighbours": {"Li": "6 O (2 at 2.04, 2 at 2.09 and 2 at 2.67 Å) [LiO₆ octahedron, uneven bonds, angles 73 to 119°; 2 more O at 3.02 Å]", "Er": "6 O (2 at 2.19, 2 at 2.21 and 2 at 2.32 Å) [ErO₆ octahedron, angles 75 to 115°; 2 more O at 3.02 Å]", "W": "6 O at 1.78 to 2.27 Å [WO₆ octahedron, uneven bonds, angles 72 to 104°]", "O1": "2 W at 1.97 and 2.08 Å and 1 Er at 2.19 Å", "O2": "1 W at 1.78 Å, 1 Li at 2.09 Å and 1 Er at 2.32 Å", "O3": "1 W at 1.79 Å, 1 Er at 2.21 Å and 1 Li at 2.67 Å", "O4": "2 W at 1.84 and 2.27 Å and 1 Li at 2.04 Å"}, "shortest_distances_of_other_pairs_Å": {"W–W": 3.28, "Li–W": 3.33, "Li–Er": 3.51, "Er–W": 3.61}, "lowest_mixture_of_other_formulas": [{"formula": "Er2W3O12", "space_group": "C2/c", "share_of_atoms": 0.708, "formation_energy_eV_per_atom": -2.885, "structure_is_from": "the Materials Project"}, {"formula": "Li2WO4", "space_group": "R-3", "share_of_atoms": 0.292, "formation_energy_eV_per_atom": -2.422, "structure_is_from": "the Materials Project"}], "energy_above_that_mixture_meV_per_atom": -16}, "notes_on_the_results": {"notes": ["Through its 6 O, Li shares edges with 2 Er, and corners with 8 W. Through its 6 O, Er shares edges with 2 Li, and corners with 8 W. Through its 6 O, W shares edges with 2 W, and corners with 4 Li and 4 Er.", "Another structure of this formula, one built by analogy with a form of LiSmW₂O₈, in space group P-1, lies 14 meV per atom above the crystal.", "No moments survive from a start with parallel spins.", "The band gap is indirect, from the zone-boundary point k = (0.5, 0, 0) to the zone-boundary point k = (0, 0.5, 0). The least direct gap lies at the zone-boundary point k = (0, 0.5, 0). Here k is in the reciprocal axes of the conventional cell.", "In VASP's r²SCAN, the gap with spin–orbit coupling is 3.99 eV, against 4.03 eV without it."]}, "run_times": {"relaxation_and_ground_state": ["The learned potential PET-OMat, first guess at the structure, which DFT may not use (24 atoms): 8 s on 4 vCPUs (AMD EPYC).", "Our DFT code, r²SCAN single point (24 atoms, 36 k-points, spin-polarised): 19 s on 4 vCPUs (AMD EPYC).", "Our DFT code, r²SCAN single point (24 atoms, 140 k-points): 12 s on 16 vCPUs (AMD EPYC).", "Our DFT code, r²SCAN relaxation (24 atoms, 36 k-points, 9 steps): 15 s on 16 vCPUs (AMD EPYC).", "Our DFT code, r²SCAN single point with band energies, 2 runs (24 atoms, 36 k-points): 8 s (bands at 39 k-points) and 14 s (bands at 95 k-points) on 16 vCPUs (AMD EPYC).", "Our DFT code, r²SCAN single point with band energies (24 atoms, 36 k-points, bands at 9 k-points): 11 s on 4 vCPUs (AMD EPYC)."]}}